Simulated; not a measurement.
{"formula": "Mn2Ge", "space_group": "P6_3/mmc", "property": "shifts of the vibrations at Γ with pressure", "method": {"name": "harmonic modes at Γ, from force constants by displacements in r²SCAN, in cells with 2% less and more volume, with the shape and atoms relaxed, in the same magnetic order", "program": "The DFT code, with our own scripts for the modes and their slopes", "known_error": "In our only test on a metal, Sb, the slope was nearly twice the measured one, while in 14 insulators without moments, half of 62 measured slopes, all under 10 cm⁻¹ per GPa, were met within 0.4."}, "notes": ["A Grüneisen parameter is −d ln ν/d ln V, and a slope is that times the frequency over the bulk modulus, both at zero pressure and 0 K.", "In our tests, two codes' Grüneisen parameters differed by up to 0.15 for lines above 170 cm⁻¹, and mostly by up to 0.4 for those from 90 to 150, and none under 90 was compared. For a line near 90 cm⁻¹ that pressure softens fast, they were −5.9 and −4.4.", "The magnetic order lowers the symmetry, and so splits some lines. Their means are given.", "The k-points can move a metal's low modes far: in our tests a denser mesh raised one by half in one metal, and made a large imaginary one real in another.", "The remaining notes are on the crystal's structure and ground state.", "A real form can lie above another if it is made at high pressure or temperature. DFT can also misrank two forms, as r²SCAN puts rutile above anatase, and hcp Co above bcc.", "A non-collinear magnetic order, of which none was calculated, may be lower.", "r²SCAN can give a metal moments that are too large, or that the real one lacks, and can choose the wrong order.", "r²SCAN's large moments on Mn made several metals' volumes over 5% too large in our tests."], "caution": "Some of these results are doubtful; see the notes after them.", "structure": {"cell": {"a": 4.326, "c": 5.338}, "sites": [["Mn", "2a", 0, 0, 0], ["Mn", "2c", "1/3", "2/3", 0.25], ["Ge", "2d", "1/3", "2/3", 0.75]], "relaxed_in": "r²SCAN", "starting_structure": "a calculated one from the Materials Project"}, "values": {"highest_mode_slope_cm-1_per_GPa": 6.0, "highest_mode_gruneisen_parameter": 1.88, "least_gruneisen_parameter_of_modes_from_50_cm-1": -0.2, "modes": [{"frequency_cm-1": 85, "symmetry": "B1g", "allowed_in": "neither Raman nor infrared", "gruneisen_parameter": -0.2, "slope_cm-1_per_GPa": -0.2, "kinetic_energy_and_motion": "Mn 64%, Ge 36%"}, {"frequency_cm-1": 107, "symmetry": "E2g", "allowed_in": "Raman", "gruneisen_parameter": 1.2, "slope_cm-1_per_GPa": 1.5, "kinetic_energy_and_motion": "Ge 54%, Mn 46%"}, {"frequency_cm-1": 142, "symmetry": "E2u", "allowed_in": "neither Raman nor infrared", "gruneisen_parameter": 2.0, "slope_cm-1_per_GPa": 3.4, "kinetic_energy_and_motion": "Mn 100%"}, {"frequency_cm-1": 145, "symmetry": "A2u", "allowed_in": "infrared", "gruneisen_parameter": 1.8, "slope_cm-1_per_GPa": 3.0, "kinetic_energy_and_motion": "Mn 61%, Ge 39%"}, {"frequency_cm-1": 182, "symmetry": "E1u", "allowed_in": "infrared", "gruneisen_parameter": 2.03, "slope_cm-1_per_GPa": 4.4, "kinetic_energy_and_motion": "Mn 73%, Ge 27%; stretches Mn–Ge"}, {"frequency_cm-1": 185, "symmetry": "A2u", "allowed_in": "infrared", "gruneisen_parameter": 2.23, "slope_cm-1_per_GPa": 4.9, "kinetic_energy_and_motion": "Mn 79%, Ge 21%"}, {"frequency_cm-1": 198, "symmetry": "B1g", "allowed_in": "neither Raman nor infrared", "gruneisen_parameter": 2.18, "slope_cm-1_per_GPa": 5.1, "kinetic_energy_and_motion": "Ge 64%, Mn 36%; stretches Mn–Ge"}, {"frequency_cm-1": 253, "symmetry": "E2g", "allowed_in": "Raman", "gruneisen_parameter": 1.47, "slope_cm-1_per_GPa": 4.4, "kinetic_energy_and_motion": "Mn 54%, Ge 46%; stretches Mn–Ge"}, {"frequency_cm-1": 254, "symmetry": "E1u", "allowed_in": "infrared", "gruneisen_parameter": 1.48, "slope_cm-1_per_GPa": 4.4, "kinetic_energy_and_motion": "Mn 67%, Ge 33%"}, {"frequency_cm-1": 270, "symmetry": "B2u", "allowed_in": "neither Raman nor infrared", "gruneisen_parameter": 1.88, "slope_cm-1_per_GPa": 6.0, "kinetic_energy_and_motion": "Mn 100%"}], "bulk_modulus_GPa": 85, "percent_change_of_axes_for_1_percent_of_volume": {"a": 0.3, "c": 0.4}}, "ground_state": {"method": "r²SCAN", "program": "dft", "energy_above_hull_meV_per_atom": 29, "magnetic_order": "antiferromagnetic"}, "notes_on_the_results": {"notes": ["If it's really a metal, free electrons largely hide the infrared lines.", "A separate calculation of its harmonic spectrum, by frozen waves, found no imaginary mode at its own wavevectors.", "The remaining notes are on the crystal's structure and ground state.", "Another structure of this formula, one built by analogy with a form of Ni₂Ge, in space group Pnma, lies 15 meV per atom below the crystal.", "In its magnetic order, a distortion strains the crystal by up to 0.6% and shifts atoms by up to 0.03 Å, which is averaged out in the structure that is given."]}, "run_times": {"this_property": ["r²SCAN relaxation in a fixed cell, 8 runs (12 atoms, 504 k-points, spin-polarised): from 25 s (1 step) to 61 s (4 steps) on 16 vCPUs (AMD EPYC), summing to 5.8 min.", "r²SCAN finite-difference Γ-point phonons with their ground state, 3 runs (12 atoms, 504 k-points, spin-polarised): 30 to 32 min each on 16 vCPUs (AMD EPYC), summing to 93 min.", "Together these used 26 vCPU-hours."]}}